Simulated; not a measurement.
{"case": "H as an interstitial at the interface of C54-TiSi₂(311) on Si(111)", "method": "The results below are calculated by density functional theory, and not measured. Each follows the name of its functional. The learned potential PET-MAD relaxed 352 starting structures. From its lowest, the roomiest holes and displacements of the best, r²SCAN in our DFT code (PAW, 500 eV, Gaussian smearing of 0.1 eV) relaxed 38 to 0.02 eV/Å on a shifted 3×2 k-mesh, and gave the listed sites' values on 6×4. The slab has a dipole correction. Its two ends are held, at the distance that PET-MAD's relaxation or else the clean cell gave, unless r²SCAN's stress across it was over 0.3 GPa and so reset that. HSE06, also in our DFT code, ran on the whole cell at r²SCAN's structures. Its value is its difference from r²SCAN on 4×3, added to r²SCAN's. Taking that on 3×2 instead moves the energies and shifts that are given by up to 0.01 eV. For 3 of HSE06's sites our DFT code warned that a state with a gap or unpaired electrons might lie lower, which wasn't pursued. Band edges are the bulk crystal's in the same functional, placed in the cell by the potential at its atoms. For the lower density, only each region's lowest site, and any undistorted rival of a distorted one, were relaxed again by r²SCAN in a wider cell, with spin where they had it and values on 2×3. The meshes leave a change of under about 0.03 eV between the densities unresolved. A site has spin only where a moment is given. Nothing has spin–orbit coupling.", "check_against_measurements": "This method failed its check against measurements: r²SCAN missed 14 segregation and partition energies at silicides and germanides by 0.46 eV (root mean square), against 0.28 eV for guessing zero, though nearly all of those rest on one study each and about half weren't at equilibrium. Its shifts at the lowest site missed 22 measured changes in the effective barrier, mostly at unknown densities of dopant, by 0.26 eV, against 0.29 eV for guessing no change, and had the right sign for only 11 of the 15 that were 0.1 eV or more. No measurement tested the segregation energy from the semiconductor's interior, which site is lowest, the barriers themselves, or any value in HSE06 or at the lower density.", "numerical_checks": "In 24 cases at contacts, r²SCAN single points in VASP came within 0.08 eV of our DFT code's for one segregation energy each and any shift, and a finer k-mesh moved those by up to 0.04 eV. A longer search found no lower site for that energy but for a form of Se in Si that only a dense sheet can take. A slab thinner by a fifth moved four dopants' energies at one contact by up to 0.07 eV from the semiconductor's interior and 0.13 eV from the metal's.", "limits": "This is one ordered interface at 0 K, with one dopant atom in each cell. It has no steps, dislocations, vacancies, clusters or second phases, which can dominate a real sample, and nothing tests whether so much of the dopant would dissolve.", "interface": "Calculated figures here are r²SCAN's, unless another method is named. C54-TiSi₂ (space group Fddd, with a = 8.23, b = 4.78 and c = 8.52 Å before straining) is laid with its (311) face on Si(111), and its [−1 2 1] direction along the semiconductor's [1 0 −1]. The semiconductor has r²SCAN's own lattice, and the contact is strained to fit it, by +1.2% along that direction and +4.1% across it, with a shear strain of 0.7%. That leaves it under a mean tension of 6.1 GPa, which a relaxed film lacks. That stress lowers a dopant's energy inside the contact by about 0.19 eV for each 5 Å³ that it adds, and does the opposite for one that shrinks the crystal. This orientation was picked because it fits a small cell, and needn't be the one in which a real film grows. The Si ends in a plane of 6 Si. The next plane has 8 Si and 4 Ti, and the one over it 8 Si and 4 Ti. The bonds from the semiconductor to the contact, up to 1.2 times the sum of the covalent radii, are 10 Si–Ti of 2.58 to 3.19 Å and 5 Si–Si of 2.35 to 2.54 Å. The slab has 29 Å of the semiconductor under 14 Å of the contact. The contact's far face is held on the strained crystal's sites, and is bare. Hydrogen closes every bond of the semiconductor's far face. The learned potential PET-MAD searched over where each crystal ends and how the two lie, with single atoms of Ti and Si added or removed, and r²SCAN relaxed 10 of its lowest structures. The lowest of those was taken. Short anneals with that potential then found no lower arrangement of the same atoms. The search may have missed a lower structure, and kept only abrupt ones, so any mixing or further reaction of the two crystals is left out. The structure wasn't compared with a measured one.", "definitions": "The segregation energy is that of the cell with H on the lowest site found at the interface, less that with it on the lowest found in one side's interior, both as an interstitial. It is negative where the dopant prefers the interface, which reaches from about 3.1 Å under the boundary to 4.5 Å over it. The boundary is the height at which Si, below, meets C54-TiSi₂. The energies in sites count from that lowest site at the interface. Every cell is neutral and has one dopant, so in an interior too the dopants form a sheet. Its carriers can pass to the other side, 1 to 2 nm away, so that reference isn't a bulk crystal's at a set Fermi level. The shift is the doped cell's barrier for electrons less the clean cell's, from the electrostatic potential at the deep atoms of each side, so that it includes any band bending in the first 1 to 2 nm. The barrier for holes changes by as much the other way. A barrier lies between the Fermi level and a band edge of bulk Si, and is negative where the Fermi level is in that band. H was also tried in place of Si or Ti, with DFT only where the potential put that near the lowest. Sites that replace different atoms are compared at the chemical potentials that the crystals Si and TiSi₂ set.", "warnings": ["In r²SCAN the fit leaves C54-TiSi₂ under a mean tension of 6.1 GPa, which can move a misfitting dopant's energy there by tenths of an eV from a relaxed film's."], "dopant_density_in_1e14_per_cm2": 1.3, "segregation_energy_eV": {"from the interior of Si": {"r2SCAN": -1.42, "HSE06": -1.56}, "from the interior of C54-TiSi₂": {"r2SCAN": -0.26, "HSE06": -0.24}}, "electron_barrier_shift_eV": {"r2SCAN": -0.03, "HSE06": -0.04}, "lowest_site_at_the_interface": {"relaxed_in": "r2SCAN", "place": "the interface", "sort": "as an interstitial", "height_over_the_boundary_A": 0.3, "neighbours": "1 Si at 1.74 Å and 2 Ti at 1.90 to 1.93 Å"}, "partition_energy_eV": {"inside C54-TiSi₂ less inside Si": {"r2SCAN": -1.17, "HSE06": -1.31}}, "barriers_eV": {"r2SCAN": {"clean": {"for electrons": 0.29, "for holes": 0.49}, "doped": {"for electrons": 0.26, "for holes": 0.52}}, "HSE06": {"clean": {"for electrons": 0.42, "for holes": 0.73}, "doped": {"for electrons": 0.38, "for holes": 0.77}}}, "at_a_lower_density_in_r2SCAN": {"dopant_density_in_1e14_per_cm2": 0.43, "segregation_energy_eV": {"from the interior of Si": -1.41, "from the interior of C54-TiSi₂": -0.25}, "electron_barrier_shift_eV": -0.01, "neighbours_at_the_interface": "1 Si at 1.73 Å and 2 Ti at 1.89 to 1.93 Å"}, "sites": [{"relaxed_in": "r2SCAN", "place": "the interior of Si", "sort": "as an interstitial", "height_over_the_boundary_A": -14.1, "neighbours": "2 Si at 1.60 to 1.61 Å", "counts_as_the_interface": false, "energy_eV": {"r2SCAN": 1.45}, "raises_the_upper_ends_levels_against_the_lowers_by_eV": {"r2SCAN": 0.3}}, {"relaxed_in": "r2SCAN", "place": "the interior of Si", "sort": "as an interstitial", "height_over_the_boundary_A": -12.5, "neighbours": "2 Si at 1.62 Å", "counts_as_the_interface": false, "energy_eV": {"r2SCAN": 1.42, "HSE06": 1.56}, "raises_the_upper_ends_levels_against_the_lowers_by_eV": {"r2SCAN": 0.24}}, {"relaxed_in": "r2SCAN", "place": "the interface", "sort": "as an interstitial", "height_over_the_boundary_A": 0.1, "neighbours": "1 Si at 1.65 Å and 1 Ti at 1.87 Å", "counts_as_the_interface": true, "energy_eV": {"r2SCAN": 0.06}, "electron_barrier_shift_eV": {"r2SCAN": 0.01}}, {"relaxed_in": "r2SCAN", "place": "the interface", "sort": "as an interstitial", "height_over_the_boundary_A": 0.2, "neighbours": "1 Si at 1.64 Å and 1 Ti at 1.83 Å", "counts_as_the_interface": true, "energy_eV": {"r2SCAN": 0.05, "HSE06": 0.01}, "electron_barrier_shift_eV": {"r2SCAN": -0.04, "HSE06": -0.04}}, {"relaxed_in": "r2SCAN", "place": "the interface", "sort": "as an interstitial", "height_over_the_boundary_A": 0.3, "neighbours": "1 Si at 1.74 Å and 2 Ti at 1.90 to 1.93 Å", "counts_as_the_interface": true, "energy_eV": {"r2SCAN": 0.0, "HSE06": 0.0}, "electron_barrier_shift_eV": {"r2SCAN": -0.03, "HSE06": -0.04}}, {"relaxed_in": "r2SCAN", "place": "the interface", "sort": "as an interstitial", "height_over_the_boundary_A": 0.4, "neighbours": "1 Si at 1.61 Å and 1 Ti at 1.88 Å", "counts_as_the_interface": true, "energy_eV": {"r2SCAN": 0.09}, "electron_barrier_shift_eV": {"r2SCAN": -0.02}}, {"relaxed_in": "r2SCAN", "place": "the interior of C54-TiSi₂", "sort": "as an interstitial", "height_over_the_boundary_A": 9.4, "neighbours": "1 Si at 1.81 Å and 2 Ti at 1.83 to 1.86 Å", "counts_as_the_interface": false, "energy_eV": {"r2SCAN": 0.27}}, {"relaxed_in": "r2SCAN", "place": "the interior of C54-TiSi₂", "sort": "as an interstitial", "height_over_the_boundary_A": 10.9, "neighbours": "2 Ti at 1.84 to 1.87 Å and 2 Si at 1.85 Å", "counts_as_the_interface": false, "energy_eV": {"r2SCAN": 0.26, "HSE06": 0.24}}], "change_in_an_electrons_potential_energy": {"about": "In r²SCAN, with the dopant on that lowest site: the median over the other atoms in slices of 4 Å, against the deep atoms of Si.", "height_over_the_boundary_A": [-30, -27, -23, -18, -14, -10, -6, -1, 2, 6, 9, 14], "eV": [0.0, 0.0, 0.0, 0.0, 0.0, 0.0, 0.0, 0.02, 0.02, 0.03, 0.03, 0.03]}, "structures": {"about": "Cartesian positions in Å, both relaxed in r²SCAN. The doped one has the lowest site at the interface, and began from PET-MAD's relaxed structure. Atoms count from 1.", "cell": [[-7.6993, 0.0, 0.0], [1.9248, -10.0016, 0.0], [0.0, 0.0, 59.6042]], "boundary_z": 38.16, "held_atoms": [1, 2, 8, 9, 15, 16, 22, 23, 29, 30, 36, 37, 43, 44, 45, 46, 47, 48, 181, 182, 183, 184, 185, 186, 205, 206, 207, 208, 209, 210], "clean": ["Si -0.005 -6.665 7.995", "Si -5.780 -5.554 8.754", "Si -5.777 -5.553 11.109", "Si -3.852 -4.442 11.896", "Si -3.850 -4.442 14.253", "Si -1.925 -3.331 15.039", "Si -1.923 -3.331 17.396", "Si -1.930 -3.331 7.995", "Si -0.005 -2.219 8.755", "Si -0.002 -2.219 11.110", "Si -5.777 -1.108 11.897", "Si -5.774 -1.108 14.254", "Si -1.925 -9.999 15.041", "Si -1.922 -9.998 17.399", "Si -3.855 -6.665 7.995", "Si -1.930 -5.553 8.755", "Si -1.927 -5.553 11.110", "Si -0.002 -4.443 11.897", "Si 0.000 -4.442 14.254", "Si -5.774 -3.331 15.040", "Si -5.772 -3.331 17.397", "Si -5.780 -3.331 7.995", "Si -3.855 -2.220 8.755", "Si -3.852 -2.219 11.110", "Si -1.927 -1.108 11.897", "Si -1.925 -1.108 14.254", "Si 1.925 -9.999 15.040", "Si 1.927 -9.998 17.398", "Si 1.920 -9.999 7.996", "Si -3.855 -8.887 8.755", "Si -3.852 -8.887 11.110", "Si -1.927 -7.776 11.897", "Si -1.925 -7.776 14.254", "Si 0.000 -6.665 15.041", "Si 0.003 -6.665 17.399", "Si -1.930 -9.999 7.996", "Si -0.005 -8.887 8.755", "Si -0.002 -8.887 11.110", "Si -5.777 -7.776 11.897", "Si -5.775 -7.776 14.254", "Si -3.849 -6.665 15.040", "Si -3.847 -6.664 17.398", "H -0.006 -6.665 6.500", "H -1.930 -3.330 6.500", "H -3.855 -6.665 6.500", "H -5.780 -3.330 6.500", "H 1.920 -9.999 6.501", "H -1.930 -9.998 6.501", "Si 0.002 -2.221 18.182", "Si 0.005 -2.221 20.539", "Si -5.770 -1.110 21.323", "Si -5.767 -1.110 23.679", "Si -1.918 -10.000 24.461", "Si -3.841 0.002 26.814", "Si 0.009 -8.898 27.601", "Si 0.013 -8.905 29.954", "Si -5.770 -7.782 30.723", "Si 0.003 -8.887 18.186", "Si 0.005 -8.887 20.544", "Si -5.769 -7.776 21.330", "Si -5.766 -7.776 23.689", "Si -3.843 -6.662 24.479", "Si -3.843 -6.660 26.840", "Si -1.912 -5.556 27.627", "Si -1.909 -5.555 29.989", "Si 0.002 -4.428 30.797", "Si -3.847 -2.221 18.183", "Si -3.844 -2.221 20.540", "Si -1.919 -1.110 21.326", "Si -1.917 -1.111 23.683", "Si 0.009 0.000 24.467", "Si -7.688 -0.001 26.822", "Si -3.839 -8.890 27.604", "Si -3.837 -8.890 29.958", "Si -1.905 -7.797 30.741", "Si -3.847 -8.887 18.184", "Si -3.845 -8.887 20.542", "Si -1.921 -7.775 21.329", "Si -1.920 -7.774 23.686", "Si 0.007 -6.666 24.473", "Si 0.008 -6.667 26.831", "Si -5.773 -5.549 27.622", "Si -5.778 -5.544 29.981", "Si -3.842 -4.434 30.739", "Si -5.771 -5.554 18.186", "Si -5.769 -5.553 20.544", "Si -3.844 -4.442 21.332", "Si -3.841 -4.440 23.691", "Si -1.914 -3.332 24.478", "Si -1.910 -3.331 26.839", "Si 0.013 -2.216 27.630", "Si 0.019 -2.213 29.995", "Si -5.746 -1.100 30.770", "Si -1.922 -5.553 18.185", "Si -1.920 -5.552 20.543", "Si 0.005 -4.442 21.329", "Si 0.008 -4.442 23.688", "Si -5.767 -3.329 24.475", "Si -5.765 -3.327 26.835", "Si -3.836 -2.214 27.612", "Si -3.829 -2.212 29.968", "Si -1.910 -1.112 30.788", "Si -5.774 -7.790 33.065", "Si -3.840 -6.678 33.782", "Si -3.822 -6.613 36.098", "Si -1.895 -5.645 37.032", "Si -0.009 -4.413 33.170", "Si -5.750 -3.319 33.932", "Si -5.720 -3.273 36.301", "Si -3.899 -2.225 37.466", "Si -1.898 -7.793 33.095", "Si 0.013 -6.664 33.854", "Si 0.045 -6.677 36.198", "Si -5.753 -5.545 36.970", "Si -3.858 -4.438 33.085", "Si -1.975 -3.354 33.979", "Si -1.959 -3.311 36.371", "Si 0.027 -2.187 37.013", "Si -5.744 -1.105 33.135", "Si -3.814 -0.003 33.952", "Si -3.743 -0.004 36.336", "Si 0.174 -8.879 37.071", "Si -1.901 -1.131 33.165", "Si -5.744 -9.991 33.901", "Si -5.620 -9.974 36.257", "Si -3.748 -8.755 37.034", "Ti -0.585 -0.309 39.518", "Ti -2.727 -4.400 39.128", "Si -2.671 -1.862 39.653", "Si -5.151 -3.692 39.618", "Si -0.505 -2.902 39.192", "Si -5.870 -1.144 39.292", "Ti -2.636 -8.344 41.699", "Ti -6.647 -2.582 41.297", "Si -4.844 -9.995 41.819", "Si -1.324 -1.669 41.788", "Si -4.409 -0.908 41.263", "Si -0.223 -9.242 41.332", "Ti 1.183 -6.410 44.045", "Ti -2.875 -0.623 43.548", "Si -1.046 -8.055 44.082", "Si -3.338 -9.756 44.017", "Si 1.277 -8.969 43.523", "Si -4.125 -7.315 43.566", "Ti 0.369 -5.284 39.558", "Ti -1.804 -9.588 38.938", "Si -1.866 -6.865 39.484", "Si -4.200 -8.688 39.406", "Si 0.282 -7.881 39.244", "Si -4.886 -6.035 39.141", "Ti -3.541 -3.333 41.757", "Ti -5.676 -7.571 41.178", "Si -5.774 -5.000 41.865", "Si -0.390 -6.683 41.729", "Si -3.433 -5.894 41.279", "Si -1.154 -4.240 41.383", "Ti 0.225 -1.395 44.049", "Ti -1.895 -5.629 43.549", "Si -2.006 -3.050 44.100", "Si -4.299 -4.763 44.017", "Si 0.313 -3.971 43.532", "Si -5.082 -2.299 43.587", "Ti -2.744 -4.474 46.310", "Ti -4.871 -8.693 45.804", "Si -4.969 -6.126 46.361", "Si 0.439 -7.808 46.278", "Si -2.665 -7.044 45.759", "Si -0.352 -5.357 45.844", "Ti -6.671 -2.546 48.572", "Ti -1.094 -6.762 48.063", "Si -1.200 -4.192 48.609", "Si -3.480 -5.863 48.547", "Si -6.568 -5.115 48.041", "Si -4.277 -3.416 48.095", "Ti -2.899 -0.589 50.856", "Ti -5.016 -4.821 50.359", "Si -5.063 -2.253 50.893", "Si 0.284 -3.974 50.809", "Si -2.791 -3.169 50.309", "Si -0.483 -1.494 50.405", "Ti -4.902 -8.685 53.062", "Ti -1.255 -2.908 52.556", "Si -1.350 -0.335 53.104", "Si -3.643 -2.025 53.033", "Si -6.732 -1.256 52.513", "Si -2.514 -9.568 52.584", "Ti -1.781 -9.472 46.307", "Ti -5.828 -3.692 45.814", "Si -5.926 -1.121 46.362", "Si -0.515 -2.813 46.288", "Si -3.613 -2.041 45.768", "Si -1.316 -0.356 45.839", "Ti -5.710 -7.545 48.574", "Ti -2.056 -1.761 48.064", "Si -0.240 -9.191 48.608", "Si -4.445 -0.860 48.547", "Si -7.531 -0.113 48.039", "Si -3.319 -8.417 48.092", "Ti -1.937 -5.592 50.855", "Ti -4.053 -9.821 50.362", "Si -4.098 -7.254 50.894", "Si 1.243 -8.979 50.807", "Si -1.828 -8.170 50.308", "Si 0.481 -6.492 50.409", "Ti -5.864 -3.684 53.062", "Ti -0.293 -7.909 52.556", "Si -0.388 -5.336 53.104", "Si -2.681 -7.026 53.033", "Si -5.769 -6.257 52.513", "Si -3.476 -4.567 52.584"], "doped": ["Si -0.005 -6.665 7.967", "Si -5.780 -5.554 8.726", "Si -5.784 -5.558 11.082", "Si -3.860 -4.448 11.869", "Si -3.863 -4.451 14.226", "Si -1.939 -3.341 15.012", "Si -1.942 -3.344 17.370", "Si -1.930 -3.331 7.967", "Si -0.005 -2.219 8.727", "Si -0.009 -2.224 11.082", "Si -5.784 -1.113 11.870", "Si -5.788 -1.117 14.228", "Si -1.938 -10.008 15.014", "Si -1.942 -10.011 17.372", "Si -3.855 -6.665 7.967", "Si -1.930 -5.553 8.726", "Si -1.934 -5.558 11.082", "Si -0.010 -4.447 11.869", "Si -0.013 -4.451 14.226", "Si -5.788 -3.341 15.013", "Si -5.791 -3.344 17.371", "Si -5.780 -3.331 7.967", "Si -3.855 -2.220 8.727", "Si -3.859 -2.224 11.082", "Si -1.935 -1.113 11.870", "Si -1.938 -1.117 14.227", "Si 1.911 -10.008 15.014", "Si 1.908 -10.011 17.372", "Si 1.920 -9.999 7.967", "Si -3.855 -8.887 8.727", "Si -3.859 -8.891 11.083", "Si -1.935 -7.781 11.870", "Si -1.938 -7.784 14.227", "Si -0.014 -6.674 15.015", "Si -0.017 -6.677 17.373", "Si -1.930 -9.999 7.968", "Si -0.005 -8.887 8.727", "Si -0.009 -8.891 11.082", "Si -5.784 -7.781 11.870", "Si -5.788 -7.784 14.227", "Si -3.863 -6.674 15.014", "Si -3.867 -6.677 17.372", "H -0.006 -6.665 6.472", "H -1.930 -3.330 6.472", "H -3.855 -6.665 6.472", "H -5.780 -3.330 6.472", "H 1.920 -9.999 6.472", "H -1.930 -9.998 6.473", "Si -0.018 -2.234 18.156", "Si -0.021 -2.238 20.513", "Si -5.797 -1.128 21.298", "Si -5.800 -1.132 23.654", "Si -1.952 -10.022 24.435", "Si -3.882 -0.024 26.788", "Si -0.033 -8.925 27.575", "Si -0.038 -8.937 29.928", "Si -5.822 -7.817 30.693", "Si -0.018 -8.901 18.160", "Si -0.021 -8.904 20.519", "Si -5.795 -7.793 21.306", "Si -5.798 -7.797 23.665", "Si -3.876 -6.684 24.455", "Si -3.881 -6.685 26.816", "Si -1.950 -5.582 27.605", "Si -1.953 -5.585 29.966", "Si -0.042 -4.457 30.775", "Si -3.867 -2.234 18.157", "Si -3.870 -2.238 20.515", "Si -1.946 -1.128 21.301", "Si -1.949 -1.132 23.658", "Si -0.025 -0.022 24.442", "Si -7.727 -0.027 26.798", "Si -3.879 -8.916 27.581", "Si -3.883 -8.920 29.934", "Si -1.953 -7.827 30.721", "Si -3.867 -8.901 18.159", "Si -3.871 -8.904 20.517", "Si -1.947 -7.792 21.304", "Si -1.952 -7.795 23.662", "Si -0.026 -6.688 24.449", "Si -0.030 -6.693 26.808", "Si -5.812 -5.575 27.599", "Si -5.823 -5.576 29.959", "Si -3.886 -4.464 30.714", "Si -5.792 -5.567 18.160", "Si -5.794 -5.570 20.519", "Si -3.870 -4.459 21.307", "Si -3.873 -4.461 23.667", "Si -1.947 -3.353 24.455", "Si -1.948 -3.356 26.816", "Si -0.026 -2.241 27.609", "Si -0.024 -2.242 29.975", "Si -5.789 -1.129 30.752", "Si -1.942 -5.566 18.159", "Si -1.946 -5.569 20.517", "Si -0.021 -4.460 21.305", "Si -0.024 -4.463 23.664", "Si -5.800 -3.351 24.452", "Si -5.803 -3.353 26.812", "Si -3.875 -2.240 27.590", "Si -3.873 -2.241 29.947", "Si -1.954 -1.143 30.768", "Si -5.837 -7.830 33.033", "Si -3.908 -6.718 33.745", "Si -3.945 -6.669 36.053", "Si -2.032 -5.716 36.970", "Si -0.052 -4.449 33.149", "Si -5.794 -3.351 33.912", "Si -5.767 -3.299 36.279", "Si -3.955 -2.242 37.472", "Si -1.953 -7.826 33.077", "Si -0.041 -6.698 33.837", "Si -0.041 -6.693 36.179", "Si -5.839 -5.566 36.965", "Si -3.908 -4.473 33.059", "Si -2.022 -3.391 33.951", "Si -2.051 -3.352 36.337", "Si -0.041 -2.236 36.961", "Si -5.787 -1.136 33.119", "Si -3.857 -0.034 33.940", "Si -3.784 -0.022 36.326", "Si 0.136 -8.887 37.061", "Si -1.946 -1.164 33.148", "Si -5.789 -10.026 33.889", "Si -5.673 -10.012 36.252", "Si -3.799 -8.792 37.020", "Ti -0.582 -0.266 39.511", "Ti -2.673 -4.430 39.104", "Si -2.647 -1.873 39.639", "Si -5.112 -3.671 39.606", "Si -0.431 -2.831 39.204", "Si -5.858 -1.109 39.295", "Ti -2.625 -8.328 41.703", "Ti -6.634 -2.570 41.293", "Si -4.836 -9.977 41.809", "Si -1.319 -1.647 41.782", "Si -4.402 -0.894 41.256", "Si -0.211 -9.226 41.333", "Ti 1.193 -6.400 44.045", "Ti -2.868 -0.609 43.547", "Si -1.035 -8.042 44.085", "Si -3.328 -9.742 44.016", "Si 1.285 -8.956 43.521", "Si -4.116 -7.302 43.566", "Ti 0.405 -5.260 39.601", "Ti -1.804 -9.597 38.930", "Si -1.860 -6.875 39.475", "Si -4.188 -8.660 39.401", "Si 0.281 -7.867 39.231", "Si -4.880 -6.009 39.126", "Ti -3.536 -3.315 41.763", "Ti -5.666 -7.553 41.178", "Si -5.764 -4.985 41.859", "Si -0.379 -6.674 41.734", "Si -3.428 -5.877 41.273", "Si -1.153 -4.217 41.394", "Ti 0.234 -1.386 44.043", "Ti -1.892 -5.617 43.547", "Si -1.999 -3.036 44.101", "Si -4.292 -4.749 44.021", "Si 0.328 -3.964 43.538", "Si -5.073 -2.287 43.589", "Ti -2.737 -4.463 46.308", "Ti -4.865 -8.682 45.802", "Si -4.961 -6.116 46.363", "Si 0.446 -7.800 46.278", "Si -2.656 -7.033 45.760", "Si -0.345 -5.349 45.844", "Ti -6.667 -2.538 48.571", "Ti -1.088 -6.755 48.064", "Si -1.198 -4.184 48.609", "Si -3.476 -5.855 48.546", "Si -6.564 -5.108 48.041", "Si -4.273 -3.409 48.096", "Ti -2.896 -0.586 50.857", "Ti -5.013 -4.818 50.358", "Si -5.061 -2.250 50.893", "Si 0.287 -3.971 50.809", "Si -2.788 -3.165 50.310", "Si -0.481 -1.491 50.406", "Ti -4.902 -8.685 53.062", "Ti -1.255 -2.908 52.556", "Si -1.350 -0.335 53.104", "Si -3.643 -2.025 53.033", "Si -6.732 -1.256 52.513", "Si -2.514 -9.568 52.584", "Ti -1.774 -9.462 46.306", "Ti -5.822 -3.683 45.816", "Si -5.919 -1.109 46.361", "Si -0.509 -2.804 46.286", "Si -3.606 -2.030 45.768", "Si -1.308 -0.345 45.839", "Ti -5.705 -7.538 48.575", "Ti -2.050 -1.754 48.065", "Si -0.235 -9.184 48.607", "Si -4.439 -0.853 48.546", "Si -7.526 -0.105 48.039", "Si -3.315 -8.410 48.093", "Ti -1.935 -5.588 50.856", "Ti -4.049 -9.818 50.361", "Si -4.096 -7.251 50.894", "Si 1.246 -8.975 50.808", "Si -1.825 -8.167 50.308", "Si 0.482 -6.489 50.408", "Ti -5.864 -3.684 53.062", "Ti -0.293 -7.909 52.556", "Si -0.388 -5.336 53.104", "Si -2.681 -7.026 53.033", "Si -5.769 -6.257 52.513", "Si -3.476 -4.567 52.584", "H -0.844 -4.360 38.494"]}, "run_times": ["r²SCAN relaxation in our DFT code, 37 runs (210 to 211 atoms): 222 to 1,222 s each on 16 vCPUs (AMD EPYC, Intel Xeon).", "search of the dopant's sites with the learned potential PET-MAD (210 atoms): 905 s on 16 vCPUs (Intel Xeon).", "r²SCAN single point in our DFT code, 22 runs (2 to 211 atoms): 3 to 842 s each on 16 vCPUs (AMD EPYC).", "run in our DFT code that needed a larger machine, 2 runs (211 atoms): 816 to 1,055 s each on 16 vCPUs (AMD EPYC).", "r²SCAN relaxation in our DFT code, 2 runs (211 atoms): 529 to 634 s each on 32 vCPUs (AMD EPYC).", "HSE06 single point in our DFT code, 5 runs (210 to 211 atoms): 367 to 879 s each on 60 vCPUs (AMD EPYC, Intel Xeon).", "HSE06 single point in our DFT code, 5 runs (210 to 211 atoms): 208 to 332 s each on 32 vCPUs (AMD EPYC).", "r²SCAN relaxation in our DFT code, 4 runs (630 to 631 atoms): 857 to 1,731 s each on 60 vCPUs (Intel Xeon).", "r²SCAN single point in our DFT code, 4 runs (630 to 631 atoms): 330 to 1,105 s each on 60 vCPUs (AMD EPYC, Intel Xeon).", "run in our DFT code that needed a larger machine (631 atoms): 1,053 s on 60 vCPUs (Intel Xeon).", "r²SCAN band edges of a bulk crystal in our DFT code, 2 runs (2 atoms): 5 s each on 16 vCPUs (AMD EPYC).", "HSE06 band edges of a bulk crystal in our DFT code (2 atoms): 7 s on 16 vCPUs (AMD EPYC)."]}